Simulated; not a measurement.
{"formula": "Rb3SmDy2S6", "space_group": "C2/m", "property": "effective masses", "method": {"name": "r²SCAN+rVV10 without spin–orbit coupling or phonons, as the bare bands' conductivity masses, averaged over each edge's carriers at 300 K", "program": "Our DFT code and BoltzTraP2 26.3.1", "known_error": "We have no test with 4f electrons in the core, and in our tests against HSE06 with spin–orbit coupling, r²SCAN's mean masses were 8% off for the electrons of 12 semiconductors and 13% off for the holes of nine, which were mostly too light."}, "notes": ["A carrier's mass is the harmonic mean over directions.", "The distance to the next band is the least at one k-point, among the states within 0.1 eV of the edge.", "Real 4f levels, which are left out, can lie within the gap, and then take the place of a band edge.", "Spin–orbit coupling splits a degenerate valence top, and can make the holes' density-of-states mass lighter.", "Coordinates of k are in the reciprocal axes of the conventional cell.", "The remaining notes are on the crystal's structure and ground state.", "Sm and Dy are calculated as trivalent, with their 4f electrons held in the core, so those moments and levels are left out. Their PAW files are pslibrary's, regenerated with an added f projector that was set by agreement with VASP.", "Sm's empty 4f level may really lie below the conduction band, and narrow the gap.", "The gap in r²SCAN+rVV10 is usually too narrow, unless a real 4f level lies inside it."], "structure": {"cell": {"a": 7.046, "b": 12.204, "c": 7.969, "beta": 107.15}, "sites": [["Rb", "2a", 0, 0, 0], ["Rb", "4g", 0, 0.3344, 0], ["Sm", "2d", 0, 0.5, 0.5], ["Dy", "4h", 0, 0.1668, 0.5], ["S", "4i", 0.2261, 0, 0.6947], ["S", "8j", 0.2345, 0.3306, 0.6951]], "relaxed_in": "r²SCAN+rVV10", "starting_structure": "a calculated one from the Alexandria database"}, "values": {"electron_mass_mₑ": 0.54, "electron_masses_by_direction_mₑ": {"along b": 0.49, "along a": 0.49, "normal to the ab plane": 0.68}, "electron_density_of_states_mass_mₑ": 1.3, "effective_density_of_conduction_states_at_300_K_per_cm3": 3.8e+19, "conduction_bottom_at": "zone-boundary point k = (0, 1, 0)", "distance_to_the_next_conduction_band_eV": 0.48, "hole_mass_mₑ": 0.92, "hole_masses_by_direction_mₑ": {"along b": 0.66, "along a": 0.66, "normal to the ab plane": 4.3}, "hole_density_of_states_mass_mₑ": 1.8, "effective_density_of_valence_states_at_300_K_per_cm3": 5.8e+19, "valence_top_at": "Γ", "distance_to_the_next_valence_band_eV": 0.0}, "ground_state": {"method": "r²SCAN+rVV10", "program": "our DFT code", "energy_above_hull_meV_per_atom": 1, "magnetic_order_without_4f_moments": "none"}, "notes_on_the_results": {"notes": ["Two bands meet at the valence top, to within 5 meV."]}, "run_times": {"this_property": ["Our DFT code, r²SCAN+rVV10 single point with band energies, 6 runs (12 atoms, 30 k-points): from 6 s (bands at 110 k-points) to 33 s (bands at 293 k-points) on 16 vCPUs, summing to 1.9 min.", "BoltzTraP2, band interpolation and Boltzmann transport (12 atoms, 6 bands, 674 irreducible k-points): 33 s on 4 vCPUs (AMD EPYC).", "Together these used 32 vCPU-minutes."]}}